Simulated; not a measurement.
{"formula": "Yb2S3", "space_group": "Ia-3", "property": "electric field gradients and quadrupole couplings", "method": {"name": "r²SCAN+rVV10", "program": "dft", "known_error": "In our tests on 74 crystals, none a known magnet or with a U, 83 quadrupole couplings lay typically 10% from the measured ones, but small ones can be far off, and in four salts with nearly degenerate d orbitals Fe's Mössbauer splittings were mostly 1.6 to 3 times too large."}, "notes": ["The gradients are for atoms at rest. Vzz is the tensor's principal value of largest size. A coupling is the size of eQVzz/h, for the isotope's tabulated quadrupole moment Q (Stone, IAEA, INDC(NDS)-0833, 2021). A site's number counts its element's sites in the structure's order.", "Spin–orbit coupling is left out, which can move the gradients at and beside Yb. In our tests it moved some heavy elements' by next to nothing, and Bi's in Bi₂Se₃ by over half.", "The gradients are those of the magnetic state, whose order, uneven filling of the orbitals or slight distortion can give a site a gradient or an asymmetry that the structure's symmetry forbids. Where it makes a site's atoms differ, the largest is given. An NQR line leaves out the hyperfine field of that order, which would split it.", "The remaining notes are on the crystal's structure and ground state.", "r²SCAN binds trivalent Yb too weakly, by about 0.6 eV for each Yb atom beyond its usual error, and divalent YbCl₂ by 0.4, in our tests against measurement. It also puts Yb's filled 4f levels too high, which narrows the gap of a compound of divalent Yb or closes it.", "r²SCAN+rVV10 can give a metal moments that are too large, or that the real one lacks, and can choose the wrong order."], "caution": "Some of these results are doubtful; see the notes after them.", "structure": {"cell": {"a": 12.48}, "sites": [["Yb", "8a", 0, 0, 0], ["Yb", "24d", 0.295, 0, 0.25], ["S", "48e", 0.0901, 0.1429, 0.6333]], "relaxed_in": "r²SCAN+rVV10", "starting_structure": "a calculated one from the Materials Project"}, "values": {"sites": {"Yb1": {"Vzz_1e21_V_per_m2": null}, "Yb2": {"Vzz_1e21_V_per_m2": null}, "S": {"Vzz_1e21_V_per_m2": -1.49, "asymmetry": 0.32, "Vzz_axis": "at 81° to its shortest bond (to Yb)", "isotope": "33S", "quadrupole_coupling_size_MHz": 2.5, "highest_NQR_line_MHz": 1.27}}}, "ground_state": {"method": "r²SCAN+rVV10", "program": "dft", "energy_above_hull_meV_per_atom": 89, "magnetic_order": "ferrimagnetic", "kind_of_order_is_decided_in_this_method": false}, "notes_on_the_results": {"notes": ["In 10²¹ V/m², Vzz comes out as +4.41 (asymmetry 0.00) at Yb1 and −5.74 (asymmetry 0.36) at Yb2. That isn't given as a value, since the f shell may be partly filled, and this calculation can't be relied on for which of its orbitals are filled.", "By Löwdin's projections, S's p orbital along the axis of Vzz holds 1.59 electrons, and the two across it 1.54 each on average. These counts move charge from anions to cations, so they compare only between sites with like neighbours, and to about 0.03 electron. In our tests an imbalance of under 0.2 electron followed the gradient poorly.", "The remaining notes are on the crystal's structure and ground state.", "Another structure of this formula, one from the Materials Project in space group Pnma, lies 23 meV per atom below the crystal.", "The magnetic order is undecided, since the lowest states are too close to rank with confidence.", "With an open 4f shell on Yb, the crystal may really have a gap: in our tests r²SCAN left none in NaYbS₂, to which HSE06 gave 2.2 eV.", "Spin–orbit coupling takes the ground state's density of states at the Fermi level from 0.36 to 0.44 per eV per atom."]}, "run_times": {"this_property": ["r²SCAN+rVV10 single point with electric field gradients, 2 runs (40 atoms, spin-polarised): 84 s (4×4×4 k-mesh) and 1.8 min (5×5×5 k-mesh) on 16 vCPUs (AMD EPYC).", "r²SCAN+rVV10 single point (40 atoms, 108 k-points, spin-polarised): 2.5 min on 16 vCPUs (AMD EPYC).", "Together these used 91 vCPU-minutes."]}}